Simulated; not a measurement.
{"step": "Al(CH3CH(CH3)O)Cl2* → AlCl2* + CH3CH(CH3)O*", "face": "Al₃Ti(110)", "about": "Part of a network of reactions for the thermal atomic layer deposition of Al3Ti on itself. The slab was cut from the crystal at rev-vdW-DF2's lattice (a = 3.833, c = 8.610 Å), and is 8.1 Å thick, with its lowest 57% of atoms held and Al outermost. In rev-vdW-DF2 it had the lowest surface energy of 23 endings of 9 low-index faces that aren't polar, each in its smallest cell, at chemical potentials midway between those of the film's equilibria with its two neighbouring solids. In rev-vdW-DF2's tests of this slab with Cl, CO and an adatom, a finer k-mesh than the energies' moved an energy of adsorption by up to 0.03 eV (1.9%), a wider cell (where the site was the same) by 0.007 eV (0.5%), and more held layers by 0.07 eV (4.5%), where the percentages are of those energies' mean size.", "method": "Plane-wave PAW DFT in our DFT code. rev-vdW-DF2 made the structures and vibrations, from starts that learned potentials proposed, and r²SCAN+rVV10, optB88-vdW and RPBE are single points on those structures. optB88-vdW is close kin to rev-vdW-DF2, so their agreement shows little, and RPBE has no dispersion, so it binds large fragments too weakly. A star marks what is adsorbed. Each fragment is alone in its cell on a clean face, where a film that grows is crowded and rough. Energies are electronic, with no zero-point energy unless they say so. The slab is Al66Ti18, with its lowest 48 atoms held, in a cell of 1.40 nm² by 27.5 Å, with a dipole correction. Its k-mesh is 2×2 shifted for structures and 3×3 shifted for energies, which are extrapolated from a Gaussian smearing of 0.2 eV. Each energy had a search for lower electronic states. rev-vdW-DF2's also tested for a magnet, and the other methods have spin only where it found one. Wavenumbers are with the slab held still, so by the reduced mass the stretch of a bond to one of its atoms is too low, by up to about half where that atom is much the lighter. Reactants and products are each at their lowest found, and apart, from runs that aren't among those timed here. Free molecules and solids were relaxed in rev-vdW-DF2 too, in cells and meshes of their own, and each method has one cutoff for them and the slab. Atoms count as bonded within 1.22 times the sum of their covalent radii plus 0.1 Å, and hollows of different stacking aren't told apart.", "search": "The learned potential PET-MAD began 18 scans and 40 guesses with the bonds half made, and refined the lowest, which it also tried at 24 other places. Another learned potential climbed from 32 copies of the lowest tops. DFT tried 3 of the lowest paths, and a lower one may exist. Moves between sites and conformers are taken to be faster than the step. One calculator jumped between all these structures, which is the likely cause of any warning on its trajectory's energy.", "known_errors": ["Against 15 barriers of small molecules on Ru, Rh, Ir and NiAl, derived from measurements (three are those of functionals that match molecular beams, one of them RPBE), the mean absolute error was 0.41 eV (46% of the mean size) in rev-vdW-DF2, 0.50 (55%) in r²SCAN+rVV10, 0.35 (39%) in optB88-vdW and 0.16 (18%) in RPBE. On average rev-vdW-DF2 put the 7 from the gas 0.56 eV (77%) too low, the 5 splittings on the surface 0.29 eV (31%) too low and the 3 recombinations 0.28 eV (22%) too high. In rev-vdW-DF2, 29 differences between them of over 0.2 eV (0.87 on average) were 58% off, and 86% had the right sign. So rev-vdW-DF2 missed our pass mark (0.2 eV and 25%, with differences under 50% off and 85% right in sign). RPBE met it. Trends between faces are barely tested. No measured case had a halogen, a precursor or a large ligand, or was on Mo or a silicide.", "In all 26 whole reactions that were checked against tabulated enthalpies (of metal halides, carbonyls and RuO₄), all four methods put the way from the gaseous precursor to the film too far uphill, by a mean 1.6 to 1.9 eV a molecule (47% to 57% of the mean size). Their spread doesn't show this error, and how it's shared among the steps is unknown.", "A random 162 steps were searched again on PET-MAD alone, about three times as hard and from another seed. In rev-vdW-DF2 its top was over 0.1 eV lower (about 14% of a typical barrier) in 24, and that much higher in 11. Only 10 of the lower ones were converged saddles that lead to the products, and those were at most 0.5 eV lower.", "As a test of the program alone, VASP made r²SCAN+rVV10 single points on the same structures for 1099 steps of smaller fragments without spin. Its barriers differed from our DFT code's by a mean 0.004 eV (0.6% of their mean size), and by at most 0.03."], "outcome": "The top is a saddle that was converged on DFT's forces, with a negative curvature along its mode. DFT relaxations from its two sides gave the structures before and after it. Those could stop at 0.05 eV/Å, so either may be a shelf and no true minimum.", "top_above_the_reactants_eV": {"rev-vdW-DF2": 0.86, "r²SCAN+rVV10": 0.97, "optB88-vdW": 0.89, "RPBE": 0.88, "range": "0.11 eV, 12% of their mean size (0.11 eV without RPBE)"}, "top_above_the_free_molecule_eV": {"rev-vdW-DF2": -1.81, "r²SCAN+rVV10": -1.85, "optB88-vdW": -1.83, "RPBE": -0.59, "range": "1.26 eV, 83% of their mean size (0.04 eV without RPBE)", "signs": "agree"}, "reaction_energy_eV": {"rev-vdW-DF2": 0.5, "r²SCAN+rVV10": 0.55, "optB88-vdW": 0.55, "RPBE": 0.39, "range": "0.16 eV, 32% of their mean size (0.05 eV without RPBE)", "signs": "agree"}, "rates": {"about": "By transition-state theory, at kT/h over the highest in free energy of the top and the two sides, with no tunnelling, diffusion or count of equivalent paths. Where two fragments meet, a constant is per site, and is to be multiplied by both coverages. The adsorbate's atoms vibrate harmonically on a rigid slab, with imaginary modes and those under 50 cm⁻¹ raised to that, which understates the entropy of what is loosely bound.", "°C": [200, 300, 400], "forward": {"rev-vdW-DF2_zero_point_change_to_the_top_eV": -0.03, "rev-vdW-DF2_prefactor_over_the_top_at_300_°C_per_s": "5.6e+12", "log10_rate_constant_per_s": {"rev-vdW-DF2": [3.9, 5.4, 6.6], "r²SCAN+rVV10": [2.8, 4.5, 5.8], "optB88-vdW": [3.6, 5.2, 6.3], "RPBE": [3.7, 5.3, 6.4], "range": [1.1, 0.9, 0.8], "range_without_RPBE": [1.1, 0.9, 0.8]}}, "backward": {"rev-vdW-DF2_zero_point_change_to_the_top_eV": -0.01, "rev-vdW-DF2_prefactor_over_the_top_at_300_°C_per_s": "2.0e+12", "log10_rate_constant_per_s": {"rev-vdW-DF2": [8.6, 9.2, 9.7], "r²SCAN+rVV10": [8.0, 8.7, 9.3], "optB88-vdW": [8.8, 9.4, 9.8], "RPBE": [7.2, 8.1, 8.7], "range": [1.6, 1.3, 1.1], "range_without_RPBE": [0.8, 0.7, 0.5]}}, "from_the_gas": {"about": "Of an ideal gas that is trapped at every collision, and then either leaves or takes this step, on 15 sites a nm².", "collisions_per_site_and_s_at_10_Pa": [6400.0, 5900.0, 5400.0], "log10_chance_per_collision": {"rev-vdW-DF2": [0.0, 0.0, 0.0], "r²SCAN+rVV10": [0.0, 0.0, 0.0], "optB88-vdW": [0.0, 0.0, 0.0], "RPBE": [-0.1, -0.7, -1.2], "range": [0.1, 0.7, 1.2], "range_without_RPBE": [0.0, 0.0, 0.0]}}}, "in_rev-vdW-DF2": {"apart": {"Al(CH3CH(CH3)O)Cl2*": "Al to 4 Al and 1 Ti; O to 1 Al; Cl to 1 Al", "AlCl2*": "Al to 4 Al and 1 Ti; Cl to 1 Al", "CH3CH(CH3)O*": "O to 2 Al"}, "along_the_path": {"before": {"eV_against_the_top_on_the_structures_mesh": -0.85, "parting_Al1–O12_Å": 1.86, "bonded": "Al to 4 Al and 1 Ti; O to 1 Al; Cl to 1 Al"}, "top": {"eV_against_the_top_on_the_structures_mesh": 0.0, "parting_Al1–O12_Å": 2.63, "bonded": "Al to 4 Al and 1 Ti; O to 2 Al; Cl to 1 Al"}, "after": {"eV_against_the_top_on_the_structures_mesh": -0.42, "parting_Al1–O12_Å": 3.73, "bonded": "Al to 4 Al and 1 Ti; O to 2 Al; Cl to 1 Al"}}, "at_the_top": {"bonds_to_the_slab_Å": {"Al1–Ti(s)": [2.62], "Al1–Al(s)": [2.77, 2.83, 2.98, 3.04], "O12–Al(s)": [1.84, 2.41], "Cl13–Al(s)": [2.52]}, "own_bonds_Å": {"C2–C6": 1.52, "C6–C8": 1.52, "C6–O12": 1.46, "Al1–Cl13": 2.28, "Al1–Cl14": 2.19}, "bader_charge_e": -1.53, "bader_charges_e": {"Al1": 1.05, "C2": 0.01, "C6": 0.46, "C8": 0.01, "O12": -1.4, "Cl13": -0.86, "Cl14": -0.82}, "work_function_eV": {"clean": 4.3, "with_it": 4.29}, "d_band_centre_of_the_bonded_atoms_when_clean_eV": 1.23, "largest_move_of_a_slab_atom_Å": 0.1, "wavenumbers_cm-1": "199i 39 46 60 67 78 100 111 133 135 178 190 253 263 291 367 382 437 455 492 804 901 905 915 1083 1126 1150 1314 1323 1347 1363 1421 1429 1438 1445 2908 2920 2927 2988 2995 3004 3017", "structure_Å": "Al1 0.00 0.00 1.32; C2 1.51 -3.64 3.01; H3 2.08 -4.33 2.38; H4 1.53 -4.00 4.05; H5 0.46 -3.64 2.68; C6 2.09 -2.24 2.93; H7 1.51 -1.56 3.57; C8 3.55 -2.18 3.37; H9 4.16 -2.89 2.77; H10 3.96 -1.17 3.25; H11 3.64 -2.48 4.42; O12 1.99 -1.69 1.58; Cl13 1.17 1.57 2.49; Cl14 -1.21 -0.99 2.86; Ti(s) -0.25 0.05 -1.28; Al(s) -1.64 -2.10 0.00; Al(s) 1.17 2.25 0.06; Al(s) 1.11 -2.18 0.03; Al(s) -1.61 2.18 -0.04; Al(s) 3.80 -2.05 0.03"}}, "notes": ["No barrier was sought between the gas and its adsorbed state."], "run_times": ["a search for a fragment's poses with the learned potential PET-MAD (98 atoms): 1,139 s on 16 vCPUs (Intel Xeon).", "a search for a step's saddles with the learned potential PET-MAD (98 atoms): 574 s on 16 vCPUs (AMD EPYC).", "rev-vdW-DF2 search for a saddle and its ends in our DFT code, with the learned potential PET-MAD choosing the steps, 2 runs (98 atoms): 582 to 631 s each on 16 vCPUs (AMD EPYC, Intel Xeon).", "rev-vdW-DF2 relaxation of a slab in our DFT code (84 atoms): 22 s on 16 vCPUs (AMD EPYC).", "rev-vdW-DF2 single point on a slab in our DFT code, with a search for lower electronic states, 3 runs (84 to 98 atoms): 15 to 229 s each on 16 vCPUs (AMD EPYC).", "r²SCAN+rVV10 single point on a slab in our DFT code, with a search for lower electronic states, 2 runs (84 to 98 atoms): 85 to 219 s each on 16 vCPUs (AMD EPYC, Intel Xeon).", "optB88-vdW single point on a slab in our DFT code, with a search for lower electronic states, 2 runs (84 to 98 atoms): 29 to 52 s each on 16 vCPUs (AMD EPYC).", "RPBE single point on a slab in our DFT code, with a search for lower electronic states, 2 runs (84 to 98 atoms): 21 to 71 s each on 16 vCPUs (AMD EPYC, Intel Xeon).", "searches for saddles and their ends with a learned potential, and not DFT (98 atoms): 25 s on one shared H100.", "rev-vdW-DF2 force constants of an adsorbate by finite differences in our DFT code, 3 runs (98 atoms): 396 to 2,322 s each on 16 vCPUs (AMD EPYC, Intel Xeon)."]}